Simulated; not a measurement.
{"formula": "Ca3In2Si3O12", "space_group": "Ia-3d", "property": "large polarons", "method": {"name": "r²SCAN, by Fröhlich's model and Feynman's solution of it, from the band masses, the Born charges and the vibrations at Γ", "program": "dft", "known_error": "In our tests on six simple semiconductors and halides, the electrons' coupling lay within 20% of the value that follows from measurements in five (listed by Devreese, arXiv:cond-mat/0004497) and was half of it in CuCl (whose measured phonon we took from memory), and holes, edges of d or f bands and compounds of Pb, Bi or Po weren't tested."}, "notes": ["Spin–orbit coupling is left out. Where an edge is made of the levels of In, other than s levels, it can change that carrier's mass severalfold, and the other values change with the mass.", "Masses are in electron masses, at the polar phonons' energy from each band edge, and α is the Fröhlich coupling. The model leaves out short-range forces, which can trap a carrier whatever its α.", "The remaining notes are on the crystal's structure and ground state.", "The gap in r²SCAN is typically 20 to 30% too narrow, by our tests."], "structure": {"cell": {"a": 12.331}, "sites": [["Ca", "24c", 0.125, 0, 0.25], ["In", "16a", 0, 0, 0], ["Si", "24d", 0.375, 0, 0.25], ["O", "96h", 0.0404, 0.0528, 0.6611]], "relaxed_in": "r²SCAN", "starting_structure": "a calculated one from the Materials Project"}, "values": {"electron_frohlich_coupling": 1.98, "electron_polaron_binding_meV": 139, "electron_polaron_mass_m_e": 0.64, "hole_frohlich_coupling": null, "hole_polaron_binding_meV": null, "hole_polaron_mass_m_e": null, "mean_longitudinal_polar_phonon_meV": 68}, "ground_state": {"method": "r²SCAN", "program": "dft", "energy_above_hull_meV_per_atom": 0, "magnetic_order": "none"}, "notes_on_the_results": {"notes": ["ε∞ is 3.23 and ε₀ is 9.55, and 1/ε∞ − 1/ε₀, as a mean over directions, is 0.205. The longitudinal polar modes that screen most lie between 38 and 121 meV. One mean stands for them only roughly.", "Electrons, at Γ: the conductivity mass is 0.44, and α uses ⟨√m⟩² = 0.44. Summed over the polar modes, α is 1.98, and with a mean phonon of 68 meV the length √(ħ/2mω) is 11.3 Å. The polaron is bound by 139 meV, and its mass is 0.64.", "Holes, at Γ: their bands are flat in some direction, so they have no mass, and the model doesn't apply."]}, "run_times": {"this_property": ["r²SCAN DFPT Γ-point phonons, permittivity and Born charges with their ground state (80 atoms, 3×3×3 k-mesh, further k-points of its own for the field's response): 5.4 min on 16 vCPUs (AMD EPYC).", "r²SCAN single point with band energies, 3 runs (80 atoms, 3×3×3 k-mesh): from 22 s (bands at 12 k-points) to 51 s (bands at 49 k-points) on 16 vCPUs (Intel Xeon), summing to 96 s.", "Together these used 1.9 vCPU-hours."]}}